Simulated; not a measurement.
{"subject": "A step of wet etching: the Si–O bond of Si(OH)₃–OSi(OH)₃, attacked in water by H₃PO₄, with 6 further water molecules", "context": "The cluster is a free molecule that stands for one site of SiO₂, with no lattice to hold it. The etchant is met in hot phosphoric acid. Clusters and etchants are crossed systematically, so this needn't be a workable etch, and one step's rate isn't a film's etch rate.", "cluster_smiles": "O[Si](O)(O)[O:2][Si:1](O)(O)O", "etchant_smiles": "[OH:3]P(O)(O)=O", "numbered_atoms": "1 is the centre, 2 leaves it, and 3 or an atom like it attacks. Protons on N, O, S and halogens are free to move, so the names are of the starting forms.", "total_charge": 0, "method": {"search": "A learned potential (OrbMol-v2), with a correction for the solvent that we fitted to DFT, searched at random for the complexes, intermediates and saddles, with protons passing directly or by way of the other molecules. It kept only paths on which the named etchant breaks the named bond, though a water may bind the centre too, and which leave the cluster's other bonds whole. So an attack by another of the molecules, on another bond or on a capping group may be faster. Most of that search ran on a quicker network that we taught to copy the potential, which then refined the lowest. All structures are closed shells, so no path by way of radicals, or of the solid's own electrons and holes, was searched.", "structures_and_vibrations": "B3LYP-D4 in PySCF, in a C-PCM continuum of water with SMD's radii (but at least 2 Å for metals), then converged the lowest candidates, followed each saddle downhill to both its ends by relaxations in short steps, and gave the vibrations, by differences of its forces. Its basis is def2-SVP on H to F, and def2-TZVP on heavier atoms without the main groups' f functions, with diffuse functions on N, chalcogens and halogens. Every structure, vibration and energy here is from DFT or beyond. ", "energies": "Final energies are single points by PySCF, in the def2-TZVPD basis with density fitting, in SMD's continuum of water at 25 °C, with SMD18's radii for Br and I and at least 2 Å for each metal. Elements past Kr have def2's scalar-relativistic core potentials, and there is no other relativity, no spin–orbit coupling and no counterpoise correction. The second continuum is C-PCM, with 1.2 times the van der Waals radii (1.32 Å for H, and at least 2.4 Å for metals) and no surface tensions. The values in a vacuum are on the same structures. There most ions with two or more negative charges don't bind their last electrons, which only the basis holds in. CCSD(T) is a composite estimate of its basis limit in a vacuum, with ωB97M-V's solvation energy added: Hartree–Fock in quadruple zeta, MP2's correlation extrapolated from triple and quadruple zeta (both by PySCF), and Psi4's DLPNO-CCSD(T) less its local MP2 in triple zeta, with its normal cut-offs, but for a tight one on pairs and looser ones on triples. The bases are jun-cc-pV(n+d)Z for H, B to F and Al to Cl, cc-pwCVnZ for the d block, and aug-cc-pwCVnZ less its highest diffuse shell for the heavier p block, with core potentials from Cu on. The d block's outer cores and the heavier p block's d shells are correlated, and other cores are frozen. On 14 small reactions of ours, the local approximation was 0.014 eV (0.6% of their mean size) from canonical CCSD(T) on average, and at most 0.04 eV (3%), and bound every complex a little too weakly.", "charges_and_bond_orders": "Charges, Wiberg's bond orders (both in intrinsic atomic orbitals) and frontier levels are ωB97M-V's in SMD. Atoms are numbered by their lines in that point's own structure, and angles are in degrees.", "free_energies": "A free energy adds to each method's energy the zero-point and thermal terms of a rigid rotor and harmonic oscillator, with Grimme's free-rotor entropy for soft modes, at 1 mol/L. Each state is the lowest arrangement that was found for it, with no symmetry number or entropy of conformers, so values are for one bond. Changes of conformer and of hydrogen bonds, the moves of protons away from an intermediate's centre or within the reactants' and products' complexes, and a metal's uptake of water are all taken to be fast.", "barriers_and_rates": "The barrier is the largest rise in free energy along the path, from the separate reactants, their complex, or any intermediate that is reached before that rise's top. B3LYP-D4, with estimated thermal terms, judges which minima off the path are so reached. But where such a minimum seemed deep enough to raise the barrier, and its way in lay within about 30 kJ/mol of that top, ωB97M-V at 25 °C settles it for all methods. Every method's barrier is along the path that is lowest by ωB97M-V, which needn't be its own lowest. Rates are Eyring's, with no tunnelling or recrossing. The continuum is that of pure water at 25 °C at every temperature, which is a rough stand-in for a hot or concentrated bath, and its own entropy is counted in the energy. Bringing molecules together costs a gas's entropy here, so a barrier from the separate reactants probably grows too fast with temperature, by roughly 15 kJ/mol in 100 K, and these rates give no reliable activation energy."}, "known_errors": "These calculations missed their check against measurements, in every method. On 31 measured rates of molecules in water, ωB97M-V's barriers are 13 kJ/mol (17%) off on average, which is over a hundredfold in rate. It orders 49 of 53 clearly different pairs of molecules' rates rightly, but its differences are about as far off as the measured ones are large. Against 19 etch rates of Si, Ge and their compounds, each taken as one site's barrier, it's 27 kJ/mol (30%) off, and orders only 16 of 21 clear pairs rightly, so it doesn't predict selectivities. Its 22 activation energies are 30 kJ/mol (51%) too low on average. No molecule tested an oxidation, fluoride's attack on Si, or any bond of Si or Ge but Si–O, and nothing tested HfO₂, ZrO₂, a low-k film or any III–V compound but AlN. For Si–O bonds, ωB97M-V's barriers are 13 kJ/mol (19%) too high on average for four methylsiloxanes with H₃O⁺ and OH⁻, but 30 (30%) too low against six etch rates of silica. In our own tests, three new searches in place of the one, with an earlier and less thorough way of following them up, moved 102 barriers by 4 kJ/mol (6%) on average, 13 of them by over 10, and by at most 26. Converging and vibrating the structures again in a triple-zeta basis on every atom moved 21 smaller cases' barriers by 1.2 kJ/mol (1.4%) on average, and by at most 4. The forces leave out the grid's response. Adding it, on a finer grid, moved 34 structures' free energies by 0.3 kJ/mol on average (0.4% of a typical barrier), and by at most 3.", "separate_reactants": {"about": "The zero of every level is the cluster alone at 1 mol/L, and the etchant together with its waters at 1 mol/L, each in the continuum.", "cluster": {"centre": "Si6", "centre's_charge": 1.98, "centre's_neighbours": [{"atoms": "Si6–O5", "group": "O(Si), which leaves", "length_ang": 1.624, "bond_order": 0.7, "charge": -1.03, "hydrogen_bonds_accepted": 0}, {"atoms": "Si6–O7", "group": "OH", "length_ang": 1.631, "bond_order": 0.75, "charge": -0.92, "hydrogen_bonds_accepted": 0, "angle_from_the_leaving_atom": 113}, {"atoms": "Si6–O8", "group": "OH", "length_ang": 1.633, "bond_order": 0.75, "charge": -0.92, "hydrogen_bonds_accepted": 0, "angle_from_the_leaving_atom": 106}, {"atoms": "Si6–O9", "group": "OH", "length_ang": 1.634, "bond_order": 0.76, "charge": -0.92, "hydrogen_bonds_accepted": 0, "angle_from_the_leaving_atom": 110}], "highest_filled_eV": -11.518, "lowest_empty_eV": 0.468}, "etchant_with_its_waters": {"molecules": "H₃PO₄ + 6 H₂O", "highest_filled_eV": -11.023}}, "mechanism": "associative: the centre takes a new group, and the bond breaks afterwards", "lowest_path_found": [{"point": "the reactants' complex", "molecules": "Si₂H₆O₇ + H₃PO₄ + 6 H₂O", "free_energy_at_25_C_kJ_per_mol": {"ωB97M-V": 1.2, "PBE0-D3(BJ)": -6.1, "r²SCAN-D4": -9.6, "LC-ωPBE-D3(BJ)": 3.3, "ωB97M-V in C-PCM": 3.4}, "energy_without_thermal_terms_by_ωB97M-V_kJ_per_mol": -80.4, "centre": "Si6", "centre's_charge": 1.95, "centre's_neighbours": [{"atoms": "Si6–O5", "group": "O(Si), which leaves", "length_ang": 1.617, "bond_order": 0.71, "charge": -1.02, "hydrogen_bonds_accepted": 0}, {"atoms": "Si6–O7", "group": "OH", "length_ang": 1.64, "bond_order": 0.74, "charge": -0.92, "hydrogen_bonds_accepted": 0, "angle_from_the_leaving_atom": 104}, {"atoms": "Si6–O8", "group": "OH", "length_ang": 1.625, "bond_order": 0.78, "charge": -0.94, "hydrogen_bonds_accepted": 0, "angle_from_the_leaving_atom": 109}, {"atoms": "Si6–O9", "group": "OH", "length_ang": 1.639, "bond_order": 0.73, "charge": -0.91, "hydrogen_bonds_accepted": 1, "angle_from_the_leaving_atom": 112}]}, {"point": "saddle 1", "what": "Between the two ends of its descents, Si6–O14 forms.", "unstable_mode_per_cm": "149i", "that_mode_mostly_changes": ["Si6–O14"], "free_energy_at_25_C_kJ_per_mol": {"ωB97M-V": 57.8, "PBE0-D3(BJ)": 59.9, "r²SCAN-D4": 52.9, "LC-ωPBE-D3(BJ)": 63.2, "ωB97M-V in C-PCM": 63.3}, "energy_without_thermal_terms_by_ωB97M-V_kJ_per_mol": -35.7, "centre": "Si6", "centre's_charge": 1.91, "centre's_neighbours": [{"atoms": "Si6–O5", "group": "O(Si), which leaves", "length_ang": 1.631, "bond_order": 0.71, "charge": -1.01, "hydrogen_bonds_accepted": 0}, {"atoms": "Si6–O7", "group": "OH", "length_ang": 1.658, "bond_order": 0.71, "charge": -0.87, "hydrogen_bonds_accepted": 1, "angle_from_the_leaving_atom": 118}, {"atoms": "Si6–O8", "group": "OH", "length_ang": 1.673, "bond_order": 0.7, "charge": -0.93, "hydrogen_bonds_accepted": 0, "angle_from_the_leaving_atom": 102}, {"atoms": "Si6–O9", "group": "OH", "length_ang": 1.672, "bond_order": 0.68, "charge": -0.86, "hydrogen_bonds_accepted": 2, "angle_from_the_leaving_atom": 114}, {"atoms": "Si6–O14", "group": "O(P)", "length_ang": 2.289, "bond_order": 0.21, "charge": -1.02, "hydrogen_bonds_accepted": 0, "angle_from_the_leaving_atom": 81}]}, {"point": "intermediate 1", "what": "an adduct", "molecules": "Si₂H₈PO₁₁⁻ + H₃O⁺ + 5 H₂O", "free_energy_at_25_C_kJ_per_mol": {"ωB97M-V": 50.6, "PBE0-D3(BJ)": 49.9, "r²SCAN-D4": 44.9, "LC-ωPBE-D3(BJ)": 52.4, "ωB97M-V in C-PCM": 55.2}, "energy_without_thermal_terms_by_ωB97M-V_kJ_per_mol": -45.1, "centre": "Si6", "centre's_charge": 1.87, "centre's_neighbours": [{"atoms": "Si6–O5", "group": "O(Si), which leaves", "length_ang": 1.662, "bond_order": 0.66, "charge": -1.02, "hydrogen_bonds_accepted": 0}, {"atoms": "Si6–O7", "group": "OH", "length_ang": 1.684, "bond_order": 0.68, "charge": -0.87, "hydrogen_bonds_accepted": 1, "angle_from_the_leaving_atom": 120}, {"atoms": "Si6–O8", "group": "OH", "length_ang": 1.722, "bond_order": 0.63, "charge": -0.95, "hydrogen_bonds_accepted": 0, "angle_from_the_leaving_atom": 96}, {"atoms": "Si6–O9", "group": "OH", "length_ang": 1.701, "bond_order": 0.65, "charge": -0.86, "hydrogen_bonds_accepted": 2, "angle_from_the_leaving_atom": 116}, {"atoms": "Si6–O14", "group": "O(P)", "length_ang": 1.88, "bond_order": 0.42, "charge": -0.98, "hydrogen_bonds_accepted": 0, "angle_from_the_leaving_atom": 88}]}, {"point": "saddle 2", "what": "Between the two ends of its descents, Si6–O5 breaks and H34 moves from O14 to O5.", "unstable_mode_per_cm": "685i", "that_mode_mostly_changes": ["O5–H34", "O14–H34"], "free_energy_at_25_C_kJ_per_mol": {"ωB97M-V": 68.6, "PBE0-D3(BJ)": 59.6, "r²SCAN-D4": 53.2, "LC-ωPBE-D3(BJ)": 64.7, "ωB97M-V in C-PCM": 72.7}, "energy_without_thermal_terms_by_ωB97M-V_kJ_per_mol": -12.6, "centre": "Si6", "centre's_charge": 1.87, "centre's_neighbours": [{"atoms": "Si6–O5", "group": "O(Si), which leaves", "length_ang": 1.945, "bond_order": 0.38, "charge": -0.93, "hydrogen_bonds_accepted": 1}, {"atoms": "Si6–O7", "group": "OH", "length_ang": 1.644, "bond_order": 0.77, "charge": -0.92, "hydrogen_bonds_accepted": 0, "angle_from_the_leaving_atom": 90}, {"atoms": "Si6–O8", "group": "OH", "length_ang": 1.73, "bond_order": 0.6, "charge": -0.89, "hydrogen_bonds_accepted": 1, "angle_from_the_leaving_atom": 175}, {"atoms": "Si6–O9", "group": "OH", "length_ang": 1.691, "bond_order": 0.66, "charge": -0.86, "hydrogen_bonds_accepted": 2, "angle_from_the_leaving_atom": 84}, {"atoms": "Si6–O13", "group": "O(P)", "length_ang": 1.679, "bond_order": 0.62, "charge": -0.98, "hydrogen_bonds_accepted": 0, "angle_from_the_leaving_atom": 87}], "other_changing_bonds": [{"atoms": "O5–H34", "length_ang": 1.204, "bond_order": 0.41}, {"atoms": "O14–H34", "length_ang": 1.203, "bond_order": 0.42}], "other_imaginary_modes_counted_as_real_per_cm": ["8i"]}, {"point": "the products' complex", "molecules": "SiH₄PO₇⁻ + SiH₄O₄ + H₃O⁺ + 5 H₂O", "free_energy_at_25_C_kJ_per_mol": {"ωB97M-V": 21.5, "PBE0-D3(BJ)": 5.7, "r²SCAN-D4": 6.5, "LC-ωPBE-D3(BJ)": 18.2, "ωB97M-V in C-PCM": 26.4}, "energy_without_thermal_terms_by_ωB97M-V_kJ_per_mol": -61.6, "centre": "Si6", "centre's_charge": 1.95, "centre's_neighbours": [{"atoms": "Si6–O5", "group": "OH(Si), which leaves", "length_ang": 4.041, "bond_order": 0, "charge": -0.91, "hydrogen_bonds_accepted": 1}, {"atoms": "Si6–O7", "group": "OH", "length_ang": 1.616, "bond_order": 0.81, "charge": -0.93, "hydrogen_bonds_accepted": 0}, {"atoms": "Si6–O8", "group": "OH", "length_ang": 1.64, "bond_order": 0.73, "charge": -0.88, "hydrogen_bonds_accepted": 1}, {"atoms": "Si6–O9", "group": "OH", "length_ang": 1.63, "bond_order": 0.75, "charge": -0.9, "hydrogen_bonds_accepted": 1}, {"atoms": "Si6–O13", "group": "O(P)", "length_ang": 1.637, "bond_order": 0.69, "charge": -0.98, "hydrogen_bonds_accepted": 0}]}], "barrier": {"at_25_C_kJ_per_mol": {"ωB97M-V": 68.6, "PBE0-D3(BJ)": 66.0, "r²SCAN-D4": 62.8, "LC-ωPBE-D3(BJ)": 64.7, "ωB97M-V in C-PCM": 72.7}, "range_over_the_methods_kJ_per_mol": 9.9, "that_range_as_percent_of_ωB97M-V's_barrier": 14, "by_ωB97M-V_it_runs": "from the separate reactants to saddle 2", "its_parts_by_ωB97M-V_kJ_per_mol": {"energy_in_a_vacuum": -45.0, "the_continuum": 32.5, "zero_point_energy": 13.0, "thermal_enthalpy": -8.8, "minus_T_times_entropy": 77.0}, "the_same_rise_by_the_structures'_B3LYP-D4_kJ_per_mol": 49.4}, "rates": [{"celsius": 25, "barrier_by_ωB97M-V_kJ_per_mol": 68.6, "log10_of_the_rate_per_second_with_1_mol_per_L_of_etchant": {"ωB97M-V": 0.8, "PBE0-D3(BJ)": 1.2, "r²SCAN-D4": 1.8, "LC-ωPBE-D3(BJ)": 1.5, "ωB97M-V in C-PCM": 0.1}, "log10_of_the_dilute_rate_constant_from_the_separate_reactants_by_ωB97M-V_L_per_mol_s": 0.8}, {"celsius": 80, "barrier_by_ωB97M-V_kJ_per_mol": 82.4, "log10_of_the_rate_per_second_with_1_mol_per_L_of_etchant": {"ωB97M-V": 0.7, "PBE0-D3(BJ)": 1.9, "r²SCAN-D4": 3.0, "LC-ωPBE-D3(BJ)": 1.3, "ωB97M-V in C-PCM": 0.1}}, {"celsius": 160, "barrier_by_ωB97M-V_kJ_per_mol": 102.5, "log10_of_the_rate_per_second_with_1_mol_per_L_of_etchant": {"ωB97M-V": 0.6, "PBE0-D3(BJ)": 1.6, "r²SCAN-D4": 2.4, "LC-ωPBE-D3(BJ)": 1.1, "ωB97M-V in C-PCM": 0.1}}], "another_path": {"mechanism": "associative: the centre takes a new group, and the bond breaks afterwards", "points": ["the reactants' complex", "saddle 1", "intermediate 1", {"point": "saddle 3", "what": "Between the two ends of its descents, H34 moves from O14 to O5.", "unstable_mode_per_cm": "509i", "that_mode_mostly_changes": ["O14–H34", "O5–H34"], "free_energy_at_25_C_kJ_per_mol": {"ωB97M-V": 66.8, "PBE0-D3(BJ)": 57.2, "r²SCAN-D4": 50.8, "LC-ωPBE-D3(BJ)": 62.0, "ωB97M-V in C-PCM": 70.8}, "energy_without_thermal_terms_by_ωB97M-V_kJ_per_mol": -19.8, "note": "By ωB97M-V, with the thermal terms, it lies under a neighbouring minimum, and so is no barrier from that side.", "centre": "Si6", "centre's_charge": 1.87, "centre's_neighbours": [{"atoms": "Si6–O5", "group": "OH(Si), which leaves", "length_ang": 1.873, "bond_order": 0.42, "charge": -0.91, "hydrogen_bonds_accepted": 0}, {"atoms": "Si6–O7", "group": "OH", "length_ang": 1.683, "bond_order": 0.68, "charge": -0.87, "hydrogen_bonds_accepted": 1, "angle_from_the_leaving_atom": 85}, {"atoms": "Si6–O8", "group": "OH", "length_ang": 1.735, "bond_order": 0.61, "charge": -0.89, "hydrogen_bonds_accepted": 1, "angle_from_the_leaving_atom": 177}, {"atoms": "Si6–O9", "group": "OH", "length_ang": 1.674, "bond_order": 0.69, "charge": -0.86, "hydrogen_bonds_accepted": 1, "angle_from_the_leaving_atom": 87}, {"atoms": "Si6–O13", "group": "O(P)", "length_ang": 1.68, "bond_order": 0.63, "charge": -0.98, "hydrogen_bonds_accepted": 0, "angle_from_the_leaving_atom": 88}], "other_changing_bonds": [{"atoms": "O5–H34", "length_ang": 1.16, "bond_order": 0.45}, {"atoms": "O14–H34", "length_ang": 1.249, "bond_order": 0.37}]}, {"point": "intermediate 2", "what": "an adduct", "molecules": "Si₂H₈PO₁₁⁻ + H₃O⁺ + 5 H₂O", "free_energy_at_25_C_kJ_per_mol": {"ωB97M-V": 67.8, "PBE0-D3(BJ)": 59.8, "r²SCAN-D4": 55.1, "LC-ωPBE-D3(BJ)": 64.1, "ωB97M-V in C-PCM": 73.1}, "energy_without_thermal_terms_by_ωB97M-V_kJ_per_mol": -23.2, "centre": "Si6", "centre's_charge": 1.88, "centre's_neighbours": [{"atoms": "Si6–O5", "group": "OH(Si), which leaves", "length_ang": 1.938, "bond_order": 0.36, "charge": -0.86, "hydrogen_bonds_accepted": 0}, {"atoms": "Si6–O7", "group": "OH", "length_ang": 1.672, "bond_order": 0.69, "charge": -0.87, "hydrogen_bonds_accepted": 1, "angle_from_the_leaving_atom": 84}, {"atoms": "Si6–O8", "group": "OH", "length_ang": 1.72, "bond_order": 0.62, "charge": -0.9, "hydrogen_bonds_accepted": 1, "angle_from_the_leaving_atom": 176}, {"atoms": "Si6–O9", "group": "OH", "length_ang": 1.669, "bond_order": 0.7, "charge": -0.86, "hydrogen_bonds_accepted": 1, "angle_from_the_leaving_atom": 85}, {"atoms": "Si6–O13", "group": "O(P)", "length_ang": 1.67, "bond_order": 0.65, "charge": -0.98, "hydrogen_bonds_accepted": 0, "angle_from_the_leaving_atom": 87}]}, {"point": "saddle 4", "what": "Between the two ends of its descents, Si6–O5 breaks.", "unstable_mode_per_cm": "117i", "that_mode_mostly_changes": ["O5–Si6"], "free_energy_at_25_C_kJ_per_mol": {"ωB97M-V": 72.3, "PBE0-D3(BJ)": 67.5, "r²SCAN-D4": 63.5, "LC-ωPBE-D3(BJ)": 72.8, "ωB97M-V in C-PCM": 78.7}, "energy_without_thermal_terms_by_ωB97M-V_kJ_per_mol": -18.1, "centre": "Si6", "centre's_charge": 1.92, "centre's_neighbours": [{"atoms": "Si6–O5", "group": "OH(Si), which leaves", "length_ang": 2.287, "bond_order": 0.2, "charge": -0.88, "hydrogen_bonds_accepted": 0}, {"atoms": "Si6–O7", "group": "OH", "length_ang": 1.657, "bond_order": 0.7, "charge": -0.86, "hydrogen_bonds_accepted": 2, "angle_from_the_leaving_atom": 79}, {"atoms": "Si6–O8", "group": "OH", "length_ang": 1.68, "bond_order": 0.67, "charge": -0.89, "hydrogen_bonds_accepted": 1, "angle_from_the_leaving_atom": 176}, {"atoms": "Si6–O9", "group": "OH", "length_ang": 1.649, "bond_order": 0.73, "charge": -0.86, "hydrogen_bonds_accepted": 1, "angle_from_the_leaving_atom": 79}, {"atoms": "Si6–O13", "group": "O(P)", "length_ang": 1.635, "bond_order": 0.7, "charge": -0.98, "hydrogen_bonds_accepted": 0, "angle_from_the_leaving_atom": 81}]}, "the products' complex"], "barrier_at_25_C_kJ_per_mol": {"ωB97M-V": 72.3, "PBE0-D3(BJ)": 73.6, "r²SCAN-D4": 73.1, "LC-ωPBE-D3(BJ)": 72.8, "ωB97M-V in C-PCM": 78.7}}, "net_reaction": {"about": "That bond's reaction with the neutral reagent, between separate molecules in the continuum with no explicit water, each at 1 mol/L but for water, which is pure. Against eight measured equilibria, ωB97M-V's net reactions are 28 kJ/mol (109%) too favourable for the four in which HF replaces a borate's OH, and 6 (47%) off on average for the rest.", "smiles": "O=P(O)(O)O + O[Si](O)(O)O[Si](O)(O)O >> O=P(O)(O)O[Si](O)(O)O + O[Si](O)(O)O", "free_energy_at_25_C_kJ_per_mol": {"ωB97M-V": 7.5, "PBE0-D3(BJ)": 7.2, "r²SCAN-D4": 7.6, "LC-ωPBE-D3(BJ)": 7.4, "CCSD(T)": 7.5, "ωB97M-V in C-PCM": 6.6}, "energy_without_thermal_terms_by_ωB97M-V_kJ_per_mol": 7.2}, "starts_in_the_search": 10003, "series": ["Si–OSi(OH)₃, with OH or F on the centre, in which what changes is the number of F groups on the centre", "Si(OH)–OSi(OH)₃, with OH or OSi(OH)₃ on the centre, in which what changes is the number of OSi(OH)₃ groups on the centre", "Si(OH)₃ bound to another Si through O, in which what changes is the group that leaves", "Si(OH)₃ bound to a glass's dopant through O, in which what changes is the group that leaves", "Si–OSi(OH)₃, with OH or CH₃ on the centre, in which what changes is the number of CH₃ groups on the centre", "M(OH)₃–OM(OH)₃, in which what changes is the element M", "M(OH)₃–OSi(OH)₃, in which what changes is the element M", "Si(OH)₃–OSi(OH)₃ with each etchant"], "structures_ang": {"the separate cluster": ["O -1.557 0.473 2.389", "Si -0.546 -0.387 1.442", "O -1.241 -1.705 0.764", "O 0.661 -0.760 2.476", "O -0.027 0.503 0.187", "Si 0.542 0.548 -1.333", "O -0.601 0.223 -2.450", "O 1.672 -0.627 -1.416", "O 1.112 2.045 -1.658", "H -2.380 0.815 2.008", "H -1.608 -2.391 1.341", "H 1.400 -1.299 2.157", "H -1.300 0.872 -2.620", "H 2.145 -0.771 -2.250", "H 1.728 2.463 -1.038"], "the reactants' complex": ["O 0.926 1.861 3.978", "Si 0.871 1.083 2.537", "O 0.809 -0.544 2.722", "O 2.276 1.507 1.842", "O -0.425 1.580 1.704", "Si -1.831 1.645 0.908", "O -2.904 2.133 2.049", "O -1.714 2.716 -0.310", "O -2.304 0.172 0.367", "O 0.634 -0.503 -3.515", "P 0.038 -0.853 -2.109", "O 0.512 -2.320 -1.921", "O -1.446 -0.644 -2.023", "O 0.698 0.056 -1.014", "O -2.242 1.832 -2.804", "O 0.400 -3.352 0.363", "O -0.042 1.817 -4.433", "O -1.358 -1.881 1.886", "O 3.109 -0.232 -0.122", "O 2.611 -2.252 1.583", "H 0.123 1.884 4.520", "H -0.024 -1.036 2.488", "H -3.145 1.903 -3.148", "H -3.827 2.254 1.782", "H -1.954 2.445 -1.233", "H -1.997 -0.138 -0.531", "H -1.838 -1.198 1.355", "H 0.436 -2.737 -0.960", "H 0.396 0.422 -3.882", "H -0.863 1.988 -3.910", "H -2.092 0.873 -2.609", "H 2.636 0.956 1.108", "H 1.244 -3.093 0.804", "H 1.671 -0.091 -0.788", "H 0.582 2.512 -4.172", "H -2.000 -2.246 2.513", "H -0.299 -2.901 0.896", "H 3.128 -1.062 0.419", "H 3.914 -0.212 -0.661", "H 2.061 -1.652 2.144", "H 3.233 -2.694 2.180"], "saddle 1": ["O 1.613 -1.186 1.179", "Si 0.075 -1.745 1.180", "O -0.983 -0.683 1.815", "O -0.003 -3.016 2.214", "O -0.374 -2.222 -0.311", "Si -0.748 -1.773 -1.833", "O -2.072 -0.802 -2.057", "O -1.396 -3.178 -2.471", "O 0.578 -1.542 -2.827", "O 2.200 1.495 -1.253", "P 0.666 1.413 -1.717", "O 0.084 2.780 -1.497", "O 0.714 1.147 -3.295", "O 0.010 0.238 -1.047", "O 2.860 -1.107 -1.237", "O -1.540 2.943 0.441", "O -0.094 2.804 2.493", "O -2.719 0.618 0.201", "O -1.165 0.837 4.083", "O 2.164 1.537 1.651", "H -1.068 0.175 3.358", "H -1.610 -0.192 1.223", "H 0.725 -3.655 2.201", "H -2.835 -1.272 -2.433", "H -0.924 -4.004 -2.295", "H 0.642 -2.193 -3.545", "H 2.103 -1.186 0.318", "H -0.880 2.923 -0.355", "H 0.746 0.173 -3.454", "H 2.214 -1.427 -1.904", "H 3.705 -1.542 -1.429", "H -0.955 2.879 1.316", "H -2.063 2.083 0.366", "H 0.747 2.365 2.194", "H 2.624 0.593 -1.257", "H -2.557 0.180 -0.672", "H -3.661 0.504 0.400", "H 1.951 0.579 1.627", "H -0.564 0.538 4.783", "H -0.489 2.166 3.139", "H 2.277 1.754 0.706"], "intermediate 1": ["O 1.608 -1.168 1.209", "Si 0.070 -1.740 1.195", "O -0.968 -0.668 1.855", "O -0.012 -3.031 2.205", "O -0.382 -2.161 -0.303", "Si -0.676 -1.532 -1.813", "O -2.091 -0.663 -2.098", "O -1.370 -2.967 -2.464", "O 0.648 -1.517 -2.882", "O 2.152 1.407 -1.251", "P 0.664 1.343 -1.806", "O 0.017 2.660 -1.543", "O 0.768 1.113 -3.376", "O 0.001 0.110 -1.196", "O 2.884 -1.148 -1.217", "O -1.569 2.877 0.450", "O -0.117 2.810 2.489", "O -2.753 0.565 0.236", "O -1.130 0.850 4.123", "O 2.136 1.554 1.643", "H -1.038 0.189 3.397", "H -1.630 -0.213 1.274", "H 0.712 -3.674 2.179", "H -2.801 -1.221 -2.449", "H -0.921 -3.785 -2.213", "H 0.625 -2.242 -3.525", "H 2.116 -1.206 0.362", "H -0.929 2.837 -0.348", "H 0.849 0.143 -3.559", "H 2.276 -1.476 -1.917", "H 3.759 -1.521 -1.401", "H -0.973 2.841 1.326", "H -2.098 2.016 0.399", "H 0.729 2.377 2.192", "H 2.590 0.506 -1.238", "H -2.615 0.171 -0.665", "H -3.693 0.459 0.449", "H 1.928 0.594 1.628", "H -0.502 0.570 4.806", "H -0.497 2.177 3.149", "H 2.234 1.763 0.695"], "saddle 2": ["O 0.556 -0.892 3.668", "Si 0.715 0.309 2.551", "O 2.293 0.669 2.426", "O -0.212 1.533 3.106", "O 0.122 -0.173 1.096", "Si -1.424 0.391 0.060", "O -2.410 -0.470 1.055", "O -2.699 0.943 -0.972", "O -0.905 1.948 0.467", "O 1.062 -0.749 -2.993", "P 0.485 -1.276 -1.719", "O -0.102 -2.711 -1.962", "O -0.712 -0.369 -1.257", "O 1.456 -1.331 -0.517", "O -1.863 2.053 -3.260", "O -0.759 -3.987 0.196", "O 0.683 1.796 -3.212", "O -1.342 -2.561 2.489", "O 3.235 0.723 -0.097", "O 1.433 2.626 -0.927", "H 1.354 -1.370 3.939", "H 2.715 0.738 1.531", "H -2.232 1.685 -2.408", "H -2.018 -1.164 1.632", "H -3.466 1.328 -0.525", "H -1.489 2.641 0.121", "H -1.929 -3.022 3.107", "H -0.364 -3.204 -1.107", "H 0.853 0.790 -3.185", "H -0.340 1.923 -3.243", "H -2.143 2.981 -3.291", "H -0.588 2.063 2.373", "H -0.060 -4.617 0.429", "H 0.867 -0.797 0.385", "H 1.002 2.161 -2.291", "H -0.647 -2.138 3.039", "H -0.916 -3.460 1.018", "H 4.176 0.656 -0.321", "H 2.803 -0.099 -0.422", "H 2.145 2.009 -0.637", "H 0.667 2.426 -0.343"], "the products' complex": ["O 1.348 -0.364 4.601", "Si 1.285 0.054 3.025", "O 2.701 0.723 2.592", "O 0.019 1.108 2.884", "O 0.879 -1.226 2.103", "Si -1.899 0.430 -0.320", "O -2.772 -0.453 0.714", "O -2.901 1.224 -1.348", "O -0.951 1.527 0.425", "O 0.911 -0.607 -2.937", "P 0.381 -1.205 -1.662", "O 0.001 -2.703 -1.970", "O -1.018 -0.516 -1.324", "O 1.286 -1.103 -0.457", "O -1.890 2.163 -3.752", "O -0.984 -4.146 -0.048", "O 0.636 1.876 -3.286", "O -1.528 -2.424 1.998", "O 2.987 0.921 -0.079", "O 1.120 2.748 -0.944", "H 2.107 -0.870 4.926", "H 2.892 0.838 1.622", "H -2.327 1.869 -2.920", "H -2.350 -1.194 1.233", "H -3.551 1.843 -0.982", "H -0.635 1.376 1.354", "H -1.878 -2.731 2.848", "H -0.357 -3.248 -1.191", "H 0.757 0.849 -3.175", "H -0.354 2.032 -3.485", "H -2.164 3.084 -3.878", "H 0.042 1.942 3.379", "H -0.349 -4.807 0.267", "H 1.018 -1.198 1.105", "H 0.833 2.278 -2.350", "H -0.642 -2.020 2.186", "H -1.193 -3.586 0.741", "H 3.858 0.796 -0.484", "H 2.439 0.131 -0.336", "H 1.883 2.193 -0.651", "H 0.361 2.395 -0.423"], "saddle 3": ["O 0.985 -1.054 3.478", "Si 0.886 0.293 2.568", "O 2.365 0.935 2.369", "O -0.107 1.351 3.321", "O 0.255 -0.110 1.089", "Si -1.297 0.432 0.192", "O -0.758 1.997 0.498", "O -2.688 0.923 -0.721", "O -2.147 -0.418 1.358", "O 0.914 -0.773 -3.008", "P 0.431 -1.304 -1.695", "O -0.163 -2.741 -1.906", "O -0.748 -0.405 -1.158", "O 1.472 -1.348 -0.560", "O -1.966 2.016 -3.084", "O -0.536 -4.122 0.250", "O 0.587 1.766 -3.201", "O -1.041 -2.614 2.494", "O 3.311 0.655 -0.157", "O 1.526 2.592 -0.984", "H 0.281 -1.723 3.286", "H 2.813 0.835 1.490", "H -2.284 1.641 -2.218", "H -1.358 2.689 0.179", "H -3.334 1.473 -0.255", "H -3.105 -0.445 1.218", "H -1.544 -1.849 2.113", "H -0.317 -3.270 -1.046", "H 0.739 0.753 -3.180", "H -0.432 1.903 -3.157", "H -2.263 2.939 -3.096", "H -0.403 2.100 2.778", "H 0.261 -4.641 0.437", "H 0.923 -0.748 0.389", "H 0.985 2.129 -2.311", "H -1.653 -3.056 3.103", "H -0.699 -3.590 1.070", "H 4.244 0.557 -0.401", "H 2.848 -0.155 -0.469", "H 2.233 1.960 -0.714", "H 0.784 2.427 -0.359"], "intermediate 2": ["O -0.071 1.319 3.360", "Si 0.891 0.222 2.632", "O 0.885 -1.143 3.513", "O 2.403 0.779 2.454", "O 0.258 -0.122 1.126", "Si -1.307 0.533 0.190", "O -0.659 2.038 0.526", "O -2.650 1.218 -0.640", "O -2.169 -0.325 1.332", "O 0.824 -0.684 -3.033", "P 0.380 -1.256 -1.719", "O -0.296 -2.654 -1.983", "O -0.772 -0.338 -1.132", "O 1.440 -1.392 -0.632", "O -1.765 2.550 -2.867", "O -0.691 -4.079 0.165", "O 0.710 1.868 -3.113", "O -1.171 -2.591 2.443", "O 3.326 0.480 -0.069", "O 1.696 2.551 -0.870", "H -0.303 2.100 2.830", "H 0.155 -1.773 3.286", "H -2.311 2.283 -3.622", "H -1.234 2.776 0.270", "H -3.287 0.585 -1.003", "H -3.130 -0.216 1.289", "H -1.642 -1.804 2.069", "H -0.456 -3.201 -1.141", "H 0.759 0.840 -3.127", "H -0.281 2.125 -3.050", "H -2.144 2.075 -2.082", "H 2.850 0.667 1.575", "H 0.097 -4.616 0.342", "H 0.842 -0.718 0.490", "H 1.146 2.163 -2.215", "H -1.808 -3.027 3.029", "H -0.840 -3.557 0.993", "H 4.248 0.322 -0.321", "H 2.796 -0.277 -0.419", "H 2.354 1.867 -0.604", "H 0.926 2.411 -0.273"], "saddle 4": ["O 0.372 1.496 3.135", "Si 1.045 0.079 2.662", "O 0.719 -1.065 3.779", "O 2.667 0.172 2.511", "O 0.362 -0.289 1.214", "Si -1.444 0.564 0.101", "O -0.661 1.957 0.540", "O -2.724 1.293 -0.707", "O -2.200 -0.309 1.279", "O 0.629 -0.720 -3.124", "P 0.294 -1.280 -1.771", "O -0.467 -2.648 -1.965", "O -0.790 -0.315 -1.114", "O 1.431 -1.453 -0.788", "O -1.793 2.591 -2.984", "O -0.738 -4.028 0.241", "O 0.674 1.831 -3.157", "O -1.250 -2.544 2.535", "O 3.322 0.371 -0.137", "O 1.701 2.440 -0.907", "H 0.005 2.006 2.385", "H -0.005 -1.683 3.512", "H -2.186 2.196 -2.170", "H -1.165 2.766 0.351", "H -3.410 0.712 -1.071", "H -3.162 -0.191 1.332", "H -1.663 -1.755 2.107", "H -0.578 -3.176 -1.106", "H 0.658 0.800 -3.189", "H -0.297 2.147 -3.100", "H -1.880 3.551 -2.876", "H 3.023 0.297 1.595", "H 0.073 -4.532 0.409", "H 0.883 -0.830 0.542", "H 1.123 2.087 -2.255", "H -1.955 -2.957 3.057", "H -0.894 -3.509 1.068", "H 4.217 0.231 -0.482", "H 2.757 -0.354 -0.508", "H 2.359 1.748 -0.651", "H 0.945 2.305 -0.294"]}, "run_times": ["search by a learned potential (OrbMol-v2) plus a model of solvation (41 atoms): 1,047 s on 32 vCPUs (Intel Xeon).", "convergence of saddles, with the descents to their ends, by B3LYP-D4 in C-PCM water, in PySCF, 4 runs (41 atoms): 1,964 to 3,016 s each on 16 vCPUs (AMD EPYC, Intel Xeon).", "relaxation of the lowest candidates by B3LYP-D4 in C-PCM water, in PySCF, 6 runs (41 atoms): 484 to 1,455 s each on 16 vCPUs (AMD EPYC).", "vibrations by B3LYP-D4 in C-PCM water, in PySCF, 18 runs (41 atoms): 1,327 to 2,581 s each on 32 vCPUs (AMD EPYC, Intel Xeon).", "def2-TZVPD single points in PySCF, in four functionals in SMD water, and in ωB97M-V also in C-PCM and a vacuum, 9 runs (41 atoms): 1,074 to 1,567 s each on 16 vCPUs (AMD EPYC, Intel Xeon).", "search by a learned potential (OrbMol-v2) plus a model of solvation, 5 runs (14 to 26 atoms): 152 to 1,265 s each on 16 vCPUs (AMD EPYC).", "relaxation of the lowest candidates by B3LYP-D4 in C-PCM water, in PySCF, 4 runs (14 to 26 atoms): 173 to 778 s each on 8 vCPUs (AMD EPYC, Intel Xeon).", "vibrations by B3LYP-D4 in C-PCM water, in PySCF, 4 runs (14 to 26 atoms): 172 to 778 s each on 16 vCPUs (AMD EPYC, Intel Xeon).", "def2-TZVPD single points in PySCF, in four functionals in SMD water, and in ωB97M-V also in C-PCM and a vacuum, 6 runs (8 to 26 atoms): 118 to 909 s each on 4 vCPUs (AMD EPYC, Intel Xeon).", "search by a learned potential (OrbMol-v2) plus a model of solvation, 2 runs (8 to 9 atoms): 161 to 208 s each on 4 vCPUs (AMD EPYC).", "relaxation of the lowest candidates by B3LYP-D4 in C-PCM water, in PySCF, 2 runs (8 to 9 atoms): 57 to 66 s each on 4 vCPUs (AMD EPYC).", "vibrations by B3LYP-D4 in C-PCM water, in PySCF, 2 runs (8 to 9 atoms): 62 to 79 s each on 4 vCPUs (AMD EPYC)."]}